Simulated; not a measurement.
{"formula": "RbH", "space_group": "Pm-3m", "property": "relaxed structure and formation energy", "method": {"name": "r²SCAN", "program": "dft", "known_error": "On compounds other than oxides and halides in our tests, it missed measured formation enthalpies by 0.06 eV per atom and volumes by 1.6% on average. Its competing phases and elements may have used any of our builds. Put on one zero, their energies agreed within 0.13 meV per atom in nine of ten, but about one magnetic run in fifty ended in another state."}, "notes": ["A learned potential took the relaxation's first steps, and DFT finished it. No distortion of lower symmetry was looked for, except any that an order of spins or orbitals brings, so the crystal may be unstable against one.", "The hull is built from a list of measured and predicted phases of these elements, in the same method. Most of those were relaxed by a learned potential and then loosely by DFT, which in a few left the potential's cell as it was.", "The formation energy leaves out zero-point energy, which matters with so much hydrogen.", "The formation energy is relative to bcc Rb and H₂ molecules.", "The gap in r²SCAN is typically 20 to 30% too narrow, by our tests."], "structure": {"cell": {"a": 3.57}, "sites": [["Rb", "1a", 0, 0, 0], ["H", "1b", 0.5, 0.5, 0.5]], "relaxed_in": "r²SCAN", "before_relaxation": {"source": "a calculated one from the Alexandria database", "space_group": "Pm-3m", "cell": {"a": 3.584}, "sites": [["Rb", "1a", 0, 0, 0], ["H", "1b", 0.5, 0.5, 0.5]]}}, "values": {"formation_energy_eV_per_atom": -0.221, "energy_above_hull_meV_per_atom": 36, "cohesive_energy_eV_per_atom": 1.76, "band_gap_eV": 2.94, "gap_is_direct": false, "least_direct_gap_eV": 3.81, "density_g_per_cm3": 3.16, "volume_Å3_per_atom": 22.75, "magnetic_order": "none", "dimensions_of_bonding": 3, "is_polar": false, "nearest_neighbours_Å": {"Rb–H": 3.09}, "neighbours": {"Rb": "8 H at 3.09 Å [RbH₈ cube]", "H": "8 Rb at 3.09 Å"}, "shortest_distances_of_other_pairs_Å": {"Rb–Rb": 3.57}, "lowest_mixture_of_other_formulas": [{"formula": "Rb6H5", "space_group": "C2/m", "share_of_atoms": 0.917, "formation_energy_eV_per_atom": -0.194, "structure_is_from": "Alexandria"}, {"formula": "H2", "share_of_atoms": 0.083}], "energy_above_that_mixture_meV_per_atom": -43}, "measured": ["Measured on RbH (Fm-3m): cohesive energy 1.82 eV per atom.", "Measured on RbH (rock salt, Fm-3m): density 2.6 g/cm³ (direct determination).", "Measured on RbH (rock-salt, Fm-3m): density 2.59 g/cm³.", "Measured on RbH (Fm-3m): formation enthalpy -52.3 kJ/mol (powder, tabulated standard enthalpy of formation).", "Measured on RbH (rock-salt, Fm-3m): formation enthalpy -12 kcal/mol, or -0.26 eV/atom (298 K).", "Measured on RbH (fcc): formation enthalpy -52.3 kJ/mol.", "Measured on RbH (Fm-3m): optical gap 4.91 eV (at an unstated temperature, by optical transmission).", "Measured on RbH (Fm-3m): volume 27.50 Å³/atom (diffraction).", "Measured on RbH (Fm-3m): volume 27.35 Å³/atom (298 K, diffraction)."], "notes_on_the_results": {"notes": ["The crystal lies 36 meV per atom above another structure of this formula, a measured one (COD 4106785) in space group Fm-3m. That structure has a formation energy of −0.257 eV per atom and 27.1 Å³ per atom, and is listed with 2 atoms in its primitive cell. On its own mesh of k-points, that structure's gap is 3.5 eV in r²SCAN.", "The relaxed crystal is itself among the listed phases, one built by analogy with a form of CsH.", "No moments survive from a start with parallel spins.", "The band gap is indirect, from R to X. The least direct gap lies at X."]}, "run_times": {"relaxation_and_ground_state": ["The learned potential PET-MAD, first guess at the structure, which DFT may not use (2 atoms): 15 s on 4 vCPUs (AMD EPYC).", "r²SCAN single point (2 atoms, 256 k-points, spin-polarised): 3 s on 4 vCPUs (AMD EPYC).", "r²SCAN relaxation, 2 runs (2 atoms): 3 s (864 k-points, 2 steps) and 5 s (256 k-points, 5 steps) on 4 vCPUs (AMD EPYC).", "r²SCAN single point with band energies, 2 runs (2 atoms, 256 k-points): 2 s (bands at 5 k-points) and 3 s (bands at 55 k-points) on 4 vCPUs (AMD EPYC).", "Together these used 2.1 vCPU-minutes."]}}